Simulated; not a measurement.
{"formula": "MnFeP4O12", "space_group": "C2/c", "property": "lattice thermal conductivity", "of": {"temperature_K": 600}, "method": {"name": "the phonons' Boltzmann equation with three-phonon, four-phonon and isotope scattering but none by spins, and wave-like tunnelling between branches, on forces from r²SCAN+U", "program": "The DFT code, phono3py 4.13 and FourPhonon 1.3, with our own scripts for the force constants", "known_error": "In our tests near 300 K, some in PBEsol, crystals that were too anharmonic for this method or had imaginary modes came out at 0.3 to 4 times the measured value."}, "notes": ["The crystal is taken as perfectly ordered, and any mixing of its elements on one kind of site, as in a solid solution, would usually lower the conductivity, and greatly if their masses differ widely.", "The forces are those of the antiferromagnetic state that was calculated, at 0 K. Heat that the spins carry is left out, and so is their scattering of phonons. That scattering would lower the lattice's part, above all where the spins are disordered. In our test at 300 K, MnF₂, MnO and MnTe, and NiO and Fe₂O₃ with a U, came out at 0.7 to 1.4 times their measured conductivities, but Cr₂O₃ at 3.4 times.", "An element's sites are numbered in the order in which the structure lists them.", "Wavevectors q are in the reciprocal axes of the conventional cell.", "The remaining notes are on the crystal's structure and ground state.", "In our tests on oxides, the gap in r²SCAN with a U missed measured ones by 0.5 eV on average, and was about as often too wide as too narrow.", "r²SCAN+U can choose the wrong magnetic order, or give one to a crystal that really has none."], "caution": "Some of these results are doubtful; see the notes after them.", "values": {"conductivity_W_per_m_K": null}, "structure": {"cell": {"a": 12.066, "b": 8.459, "c": 10.008, "beta": 119.17}, "sites": [["Mn", "4e", 0, 0.5479, 0.25], ["Fe", "4c", 0.25, 0.25, 0], ["P", "8f", 0.0086, 0.232, 0.476], ["P", "8f", 0.194, 0.0043, 0.6977], ["O", "8f", 0.0393, 0.3722, 0.4135], ["O", "8f", 0.0471, 0.2538, 0.9193], ["O", "8f", 0.0826, 0.1183, 0.163], ["O", "8f", 0.1342, 0.1271, 0.5594], ["O", "8f", 0.2031, 0.4207, 0.8183], ["O", "8f", 0.2285, 0.0808, 0.8453]], "relaxed_in": "r²SCAN+U (U = 1.7 eV on Mn and 2.5 eV on Fe)", "starting_structure": "a guess, made by putting other elements into another crystal's structure, and relaxing or resizing it with learned potentials"}, "ground_state": {"method": "r²SCAN+U", "program": "dft", "energy_above_hull_meV_per_atom": 0, "magnetic_order": "antiferromagnetic"}, "notes_on_the_results": {"notes": ["The conductivity isn't settled, since the calculation gives its phonons a mean width of 11.3% of their frequencies, which is too wide for the method, whose limit is 8%. That width may be the method's error, since the crystal has stiff bonds, with phonons up to 1362 cm⁻¹, and where such bonds swing, as in a molecular ion, this method can overstate four-phonon scattering. Without four-phonon scattering, whose calculated rates are unsure once they are so high, the mean width would be 4.4%. The fitted force constants give no imaginary phonon.", "The solution itself came to 1.04 W/(m K), as a mean over directions. That and the figures below may be far off, and count as no values. In our tests, crystals that were too anharmonic mostly came out at 0.4 to 0.9 times their measured conductivities, but CuI at 4 times. The force constants were fitted to the forces in 36 randomly displaced supercells, with Born charges found by perturbation theory with PBEsol+U, on the crystal as relaxed in that, with a U of 3.5 eV on Fe and 3.9 eV on Mn.", "By direction, the solution came to 0.92 W/(m K) along a, 1.13 along b and 0.97 along c, and its principal values are 0.88, 1.12 and 1.13. The lowest lies 22° from a.", "The heat capacity is 2.84 MJ/(m³ K). In displacements as large as classical thermal motion's, the cubic forces are 19% of the harmonic ones. The strongest bonds set that figure, which says little of a loosely held atom. Over all the modes, most of which carry little heat, the phonons' widths are on average 11.3% of their frequencies, and would be 4.4% without four-phonon scattering. Four-phonon collisions make 48% of the scattering of those that carry the heat.", "Half of the heat is carried by phonons below 126 cm⁻¹, and nine tenths below 998, in a spectrum that reaches 1362 and whose widest gap runs from 799 to 908. Half is carried by free paths of over 0.57 nm, in modes that hold 5.3% of the heat capacity. Half is carried by phonons that are faster than 1.5 km/s, and half by those that live longer than 0.41 ps. These medians follow whichever modes still carry the heat, so more scattering can raise them.", "By frequency, in steps of 200 cm⁻¹ from zero, the shares of the heat are 67, 13, 7, 2, 0 and 6%, with 4% above 1200. By branch, counted from the lowest at each wavevector, the first 6 carry 7, 9, 11, 2, 2 and 3%, and the other 102 together 65%.", "These are the 8 modes with the largest shares of the heat on this mesh of 150 wavevectors, each with its number of equivalent wavevectors, its frequency, speed and lifetime, and their joint share: branch 2 at q = (1/3, 1/5, 0), ×4, 43 cm⁻¹, 3.6 km/s, 1.5 ps, 3.3%; branch 3 at q = (1/3, 0, −1/5), ×2, 43 cm⁻¹, 4.5 km/s, 1.2 ps, 2.6%; branch 2 at q = (1/3, 0, 0), ×2, 32 cm⁻¹, 2.8 km/s, 2.6 ps, 2.1%; branch 3 at q = (0, 1/5, 0), ×2, 49 cm⁻¹, 5.8 km/s, 0.64 ps, 1.9%; branch 3 at q = (0, 0, 1/5), ×2, 35 cm⁻¹, 3.8 km/s, 1.2 ps, 1.4%; branch 1 at q = (0, 1/5, 1/5), ×4, 28 cm⁻¹, 2.6 km/s, 1.2 ps, 1.3%; branch 1 at q = (0, 1/5, 0), ×2, 23 cm⁻¹, 2.9 km/s, 1.7 ps, 1.3%; branch 3 at q = (0, 1/5, 2/5), ×4, 53 cm⁻¹, 3.2 km/s, 0.76 ps, 1.0%. The modes nearest Γ also stand for the longer waves that the mesh misses, so their shares, and those of the lowest frequencies, depend on the mesh. The four-phonon rates are sampled at random, so the lifetime and share of a mode that is scattered mostly that way can be far off.", "It would be 56% higher without four-phonon scattering, the same with one isotope of each element, and the same by relaxation times. Tunnelling between modes gives 77% of it, or 0.81 W/(m K), which is left out of the shares of the heat above. In grains of 100 nm, whose walls scatter every phonon, it is 1.04 W/(m K), or 100% as much. That includes 0.81 W/(m K) of tunnelling, which was calculated again with the walls' scattering added to the modes' widths. Of the heat in those grains, tunnelling aside, half is carried below 128 cm⁻¹ and nine tenths below 1003, and the lowest three branches carry 27%. With tunnelling, the conductivity within such a grain is 0.91 W/(m K) along a, 1.13 along b and 0.97 along c. Tunnelling isn't calculated again for the mean values without four-phonon scattering and with one isotope of each element, but is held at 0.81 W/(m K).", "By the fitted force constants, the lowest optical mode at Γ is 49 cm⁻¹, with 95% of its kinetic energy on O (41% on O4 and 36% on O3); and the lowest mode of the waves that double the cell, at the zone-boundary point q = (1, 0, 0), is 29 cm⁻¹, with 82% of its kinetic energy on O (31% on O4 and 30% on O3). Under 40 cm⁻¹ the fit can be off by tens of cm⁻¹, and can hide a weak instability. A mode can be low because its atoms are heavy, so these shares needn't show which atom is held most loosely.", "At 600 K its phonons are strongly damped. Heat then also shifts their frequencies, which is left out, and can change the value by a third or more. The widths and the four-phonon share may be too high, and the conductivity too low, since the crystal has stiff bonds, with phonons up to 1362 cm⁻¹, and where such bonds swing, as in a molecular ion, this method can overstate four-phonon scattering.", "A separate calculation of its harmonic spectrum, by frozen waves, found no imaginary mode at its own wavevectors."]}, "run_times": {"this_property": ["Drawing of randomly displaced supercells: 9 s on 4 vCPUs (Intel Xeon).", "r²SCAN+U single point, 40 runs (spin-polarised): from 34 s (216 atoms, 1 k-point) to 9.2 min (360 atoms, 2 k-points) on 16 vCPUs, summing to 2.0 h.", "PBEsol+U single point, 3 runs (72 atoms, spin-polarised): from 11 s (18 k-points) to 56 s (48 k-points) on 16 vCPUs, summing to 85 s.", "PBEsol+U search for the lowest filling of the orbitals (72 atoms, 4 k-points, spin-polarised, light settings): 87 s on 16 vCPUs (Intel Xeon).", "PBEsol+U relaxation (72 atoms, 18 k-points, spin-polarised, 9 steps): 34 s on 16 vCPUs (AMD EPYC).", "PBEsol+U single point with band energies, 2 runs (72 atoms, 48 k-points, spin-polarised): 64 s (bands at 16 k-points) and 1.8 min (bands at 27 k-points) on 16 vCPUs (Intel Xeon).", "PBEsol+U DFPT permittivity and Born charges with their ground state (72 atoms, 18 k-points, further k-points of its own for the field's response, spin-polarised): 4.2 min on 16 vCPUs (AMD EPYC).", "phono3py and FourPhonon, phonon Boltzmann transport with three-phonon scattering and randomly sampled four-phonon processes, after a fit of force constants to given forces (36 atoms, 150 three-phonon q-points): 14 min on 16 vCPUs (AMD EPYC).", "Together these used 39 vCPU-hours."]}}